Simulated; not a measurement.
{"material": "Be on InP(110)", "family": "semiconductors under one contact", "design": {"semiconductor": "InP", "face": "(110)", "contact": "Be"}, "name": "Be on InP(110)", "semiconductor": "InP", "semiconductor_face": "(110)", "contact": "Be", "contact_structure": "hcp", "contact_space_group": "P6_3/mmc", "spin": "none, so any magnetic order is left out", "terminating_element": null, "segregated_element": null, "method": "Periodic cells of alternating semiconductor and contact, each with two interfaces and its own orientation of the contact, which takes the strain. The learned potential PET-MAD chose each cell's endings and arrangement. Our DFT code then relaxed all but the semiconductor's middle in r²SCAN (PAW, 480 eV). A barrier joins r²SCAN's Fermi level to the bulk's HSE06 band edges through the electrostatic potential in that middle, with spin–orbit coupling in the valence edge. It and the interface energy are means of the cell's two interfaces. The interface energy is against the bulk semiconductor and the strained contact, whose strain energy is the learned potential's, at the chemical potentials given, which are in the middle of any range that is left free, and against the pure element for any added atoms. That with no reservoir has each cell at the potentials that favour it least, of those that the two crystals allow. A relaxation has settled once its forces are under 0.12 eV/Å and the next step promises under 0.03 eV, or once they are under 0.35 eV/Å and two steps have gained under 0.03 eV.", "check_against_measurements": {"summary": "The calculated electron barriers were compared with 84 published values, for cleanly laid metals and a few silicides on 16 semiconductors, and their difference between two semiconductors under one contact was 0.42 eV off (root mean square), or 0.38 eV without two partly finished cases. Diamond, SiC, GaN and ZnO were then set aside, as their barriers had been 0.6 to 1.2 eV off in separate checks of changing the contact, and on the other eleven it was 0.30 eV off, against 0.58 eV for predicting none, with barriers that were 0.16 eV too low on average, and nearly 0.4 eV on ZnS, ZnTe and CdTe. The difference between two contacts on one III–V crystal was worse than predicting none, and so was that between two nitrides or other such compounds on Si or Ge. On Ge, counting a later comparison, six of the seven contacts that were calculated under 0.35 eV measure 0.49 to 0.60. The ordered alloys, InAs, GaSb, AlSb, AlP, BP, BAs, BeTe, CdSe, the polar faces of CdS, compound contacts on any of these but Si and Ge, hole barriers, interface energies and the effect of changing the face are unchecked.", "properties": {"electron barrier": {"bar": "missed, with an error in a change of 0.42 eV, against a bar of 0.40 and 1.50 for predicting no change, once two partly finished cases are counted", "least_change_taken_as_resolved": "0.45 eV"}}, "failed": {"a barrier's change between two contacts on one III–V crystal": "an error in a change of 0.22 eV, against a bar of 0.40 and 0.17 for predicting no change", "a barrier's change between two nitrides or other such compounds on Si or Ge": "an error in a change of 0.36 eV, against a bar of 0.40 and 0.26 for predicting no change"}}, "notes": ["every interface is clean and at 0 K; the search lets the outer 3 to 4 Å of each crystal mix, which for a reactive metal can take up most or all of the contact, as that may be only 11 Å thick", "the search is short and can miss the lowest arrangement, and the barriers have no image lowering or band bending", "the k-mesh is shifted to leave out the zone's centre, so states at a band's very edge aren't sampled; a negative barrier means that the Fermi level lies in the band, and its size is rough", "VASP supplied the band edges' small steps from the k-mesh to the true extrema, and the spin–orbit shift"], "caution": "Some of these results are doubtful; see the notes after them.", "electron_barrier_eV": -0.08, "hole_barrier_eV": 1.42, "hse06_band_gap_eV": 1.34, "interface_energy_J_per_m2": 1.63, "interface_energy_with_no_reservoir_J_per_m2": 1.65, "values_are": "means over the cells", "cells_without_a_result": 0, "barrier_standard_error_eV": 0.08, "barrier_standard_error_is": "from these cells' scatter", "chemical_potentials_against_the_elements_eV": {"In": -0.38, "P": -0.38, "Be": 0.0}, "cells": [{"contact_face": "(10-11)", "contact_strains_percent": [4.3, 2.6], "area_angstrom2": 49.3, "formula": "Be79In25P26", "electron_barrier_eV": 0.16, "hole_barrier_eV": 1.18, "interface_energy_J_per_m2": 1.42, "rough_electron_barriers_at_the_semiconductors_upper_and_lower_faces_from_the_field_in_its_middle_eV": [0.06, 0.26], "k_mesh": [4, 4, 1], "largest_force_eV_per_angstrom": 0.055, "relaxation_settled": true, "thickest_mixed_layer_angstrom": 0.6, "contact_atoms": 79, "contact_atoms_over_3.6_angstrom_from_the_semiconductors": 50, "structure_from_the_learned_potential": {"lattice_angstrom": [[4.174, 5.904, 0.0], [-4.174, 5.904, 0.0], [2.176, -0.971, 40.533]], "species": ["Be", "Be", "Be", "Be", "Be", "Be", "Be", "Be", "Be", "Be", "Be", "Be", "Be", "Be", "Be", "Be", "Be", "Be", "Be", "In", "P", "P", "Be", "P", "P", "In", "In", "P", "In", "In", "P", "In", "In", "P", "P", "In", "In", "P", "P", "In", "In", "P", "P", "In", "In", "P", "P", "In", "In", "P", "P", "In", "In", "P", "P", "P", "In", "In", "P", "In", "P", "In", "P", "P", "In", "In", "P", "In", "P", "P", "In", "Be", "Be", "Be", "Be", "Be", "Be", "Be", "Be", "Be", "Be", "Be", "Be", "Be", "Be", "Be", "Be", "Be", "Be", "Be", "Be", "Be", "Be", "Be", "Be", "Be", "Be", "Be", "Be", "Be", "Be", "Be", "Be", "Be", "Be", "Be", "Be", "Be", "Be", "Be", "Be", "Be", "Be", "Be", "Be", "Be", "Be", "Be", "Be", "Be", "Be", "Be", "Be", "Be", "Be", "Be", "Be", "Be", "Be", "Be"], "cartesian_positions_angstrom": [[0.178, 10.981, -14.973], [0.196, 8.64, -14.986], [0.179, 6.275, -14.986], [0.18, 3.869, -14.988], [0.209, 1.514, -14.978], [-1.722, 2.709, -14.74], [2.432, 6.28, -14.733], [-1.721, 7.446, -14.72], [2.436, 3.862, -14.711], [-1.749, 5.084, -14.638], [1.177, 7.418, -13.296], [1.119, 5.074, -13.282], [1.209, 2.72, -13.233], [1.156, 9.761, -13.216], [-3.012, 6.314, -13.151], [-0.746, 1.531, -13.048], [-0.757, 8.605, -13.023], [-0.758, 3.917, -12.961], [-0.743, 6.223, -12.922], [3.342, 5.124, -11.938], [2.2, 8.521, -11.775], [-1.92, 7.511, -11.642], [0.452, 5.043, -11.318], [-0.103, 10.389, -9.439], [0.121, 4.43, -9.368], [-2.109, 3.177, -9.302], [-2.04, 8.735, -9.293], [2.096, 7.445, -7.345], [4.119, 5.889, -7.318], [0.066, 5.916, -7.29], [-2.085, 7.278, -7.252], [-2.087, 8.855, -5.218], [-2.087, 2.952, -5.218], [0.0, 10.331, -5.218], [0.0, 4.428, -5.218], [-4.174, 5.904, -3.131], [0.0, 5.904, -3.131], [-2.087, 7.38, -3.131], [2.087, 7.38, -3.131], [-2.087, 8.855, -1.044], [-2.087, 2.952, -1.044], [0.0, 10.331, -1.044], [0.0, 4.428, -1.044], [-4.174, 5.904, 1.044], [0.0, 5.904, 1.044], [-2.087, 7.38, 1.044], [2.087, 7.38, 1.044], [-2.087, 8.855, 3.131], [-2.087, 2.952, 3.131], [0.0, 10.331, 3.131], [0.0, 4.428, 3.131], [-4.174, 5.904, 5.218], [0.0, 5.904, 5.218], [-2.087, 7.38, 5.218], [2.087, 7.38, 5.218], [-0.022, 4.394, 7.263], [-2.085, 8.863, 7.307], [2.069, 8.83, 7.308], [0.01, 10.337, 7.329], [-0.07, 5.917, 9.274], [2.067, 7.285, 9.38], [-4.133, 5.89, 9.429], [-2.094, 7.439, 9.46], [-0.108, 4.296, 11.231], [1.948, 8.722, 11.444], [2.146, 3.118, 11.488], [0.067, 10.431, 11.584], [-0.616, 5.45, 13.347], [1.922, 7.75, 13.929], [1.945, 2.822, 14.042], [-3.526, 5.312, 14.12], [0.762, 6.48, 15.253], [0.755, 4.113, 15.28], [0.758, 8.848, 15.318], [0.743, 1.714, 15.328], [2.992, 6.532, 15.444], [-1.174, 9.969, 15.498], [-1.205, 2.929, 15.564], [-1.191, 7.668, 15.607], [-1.123, 5.284, 15.674], [1.747, 5.3, 16.932], [-2.442, 4.08, 17.014], [-2.437, 6.493, 17.024], [1.72, 7.672, 17.024], [1.715, 2.927, 17.04], [-0.21, 1.719, 17.272], [-0.205, 8.869, 17.283], [-0.174, 6.503, 17.29], [-0.178, 11.196, 17.278], [-0.172, 4.08, 17.307], [-1.486, 7.656, 18.705], [-1.487, 5.29, 18.675], [-1.484, 2.92, 18.71], [2.675, 6.465, 18.693], [2.676, 4.125, 18.702], [0.775, 7.658, 19.016], [0.784, 5.295, 19.01], [0.778, 2.923, 19.024], [-3.403, 6.478, 19.004], [0.771, 10.008, 19.004], [-0.525, 6.472, 20.403], [-0.524, 4.108, 20.402], [-0.528, 1.753, 20.405], [3.649, 5.289, 20.394], [-0.529, 8.828, 20.406], [1.737, 6.468, 20.712], [1.739, 4.112, 20.724], [-2.441, 7.648, 20.72], [-2.432, 5.287, 20.718], [1.734, 8.836, 20.726], [0.438, 5.287, 22.11], [0.438, 2.93, 22.113], [-3.735, 6.465, 22.101], [0.433, 10.012, 22.113], [0.442, 7.653, 22.11], [2.697, 5.289, 22.422], [-1.475, 8.828, 22.427], [-1.472, 6.474, 22.424], [-1.475, 4.107, 22.435], [2.703, 7.644, 22.426], [1.393, 4.107, 23.823], [-2.775, 7.643, 23.81], [-2.771, 5.291, 23.826], [1.402, 8.825, 23.83], [1.399, 6.472, 23.816], [-0.512, 10.006, 24.154], [-0.516, 7.644, 24.123], [-0.501, 5.28, 24.135], [-0.503, 2.939, 24.136], [3.659, 6.466, 24.118]]}, "structure_relaxed_in_r2scan": {"lattice_angstrom": [[4.174, 5.904, 0.0], [-4.174, 5.904, 0.0], [2.213, -0.972, 40.523]], "species": ["Be", "Be", "Be", "Be", "Be", "Be", "Be", "Be", "Be", "Be", "Be", "Be", "Be", "Be", "Be", "Be", "Be", "Be", "Be", "In", "P", "P", "Be", "P", "P", "In", "In", "P", "In", "In", "P", "In", "In", "P", "P", "In", "In", "P", "P", "In", "In", "P", "P", "In", "In", "P", "P", "In", "In", "P", "P", "In", "In", "P", "P", "P", "In", "In", "P", "In", "P", "In", "P", "P", "In", "In", "P", "In", "P", "P", "In", "Be", "Be", "Be", "Be", "Be", "Be", "Be", "Be", "Be", "Be", "Be", "Be", "Be", "Be", "Be", "Be", "Be", "Be", "Be", "Be", "Be", "Be", "Be", "Be", "Be", "Be", "Be", "Be", "Be", "Be", "Be", "Be", "Be", "Be", "Be", "Be", "Be", "Be", "Be", "Be", "Be", "Be", "Be", "Be", "Be", "Be", "Be", "Be", "Be", "Be", "Be", "Be", "Be", "Be", "Be", "Be", "Be", "Be", "Be"], "cartesian_positions_angstrom": [[0.144, 10.978, -14.979], [0.178, 8.646, -14.995], [0.153, 6.297, -14.981], [0.164, 3.867, -14.988], [0.199, 1.514, -14.972], [-1.744, 2.711, -14.752], [2.419, 6.276, -14.729], [-1.748, 7.46, -14.741], [2.421, 3.868, -14.705], [-1.778, 5.091, -14.636], [1.181, 7.418, -13.297], [1.116, 5.081, -13.295], [1.203, 2.718, -13.24], [1.141, 9.753, -13.209], [-3.028, 6.338, -13.143], [-0.756, 1.55, -13.075], [-0.763, 8.578, -13.06], [-0.777, 3.927, -12.98], [-0.755, 6.23, -12.932], [3.308, 5.107, -11.935], [2.207, 8.532, -11.782], [-1.911, 7.504, -11.642], [0.47, 5.06, -11.334], [-0.083, 10.396, -9.438], [0.14, 4.436, -9.39], [-2.091, 3.172, -9.302], [-2.016, 8.728, -9.295], [2.107, 7.443, -7.327], [4.127, 5.885, -7.325], [0.077, 5.91, -7.306], [-2.078, 7.278, -7.238], [-2.087, 8.855, -5.218], [-2.087, 2.952, -5.218], [0.0, 10.331, -5.218], [0.0, 4.428, -5.218], [-4.174, 5.904, -3.131], [0.0, 5.904, -3.131], [-2.087, 7.38, -3.131], [2.087, 7.38, -3.131], [-2.087, 8.855, -1.044], [-2.087, 2.952, -1.044], [0.0, 10.331, -1.044], [0.0, 4.428, -1.044], [-4.174, 5.904, 1.044], [0.0, 5.904, 1.044], [-2.087, 7.38, 1.044], [2.087, 7.38, 1.044], [-2.087, 8.855, 3.131], [-2.087, 2.952, 3.131], [0.0, 10.331, 3.131], [0.0, 4.428, 3.131], [-4.174, 5.904, 5.218], [0.0, 5.904, 5.218], [-2.087, 7.38, 5.218], [2.087, 7.38, 5.218], [-0.028, 4.397, 7.26], [-2.085, 8.862, 7.315], [2.062, 8.827, 7.318], [0.006, 10.344, 7.324], [-0.084, 5.916, 9.281], [2.058, 7.283, 9.369], [-4.138, 5.882, 9.444], [-2.105, 7.442, 9.446], [-0.125, 4.296, 11.237], [1.927, 8.708, 11.462], [2.136, 3.123, 11.495], [0.061, 10.446, 11.598], [-0.548, 5.437, 13.376], [1.909, 7.721, 13.934], [1.938, 2.807, 14.051], [-3.507, 5.291, 14.154], [0.761, 6.504, 15.293], [0.772, 4.087, 15.307], [0.751, 8.833, 15.349], [0.728, 1.716, 15.348], [2.992, 6.548, 15.463], [-1.164, 9.931, 15.509], [-1.21, 2.928, 15.564], [-1.201, 7.661, 15.626], [-1.15, 5.297, 15.685], [1.756, 5.298, 16.916], [-2.454, 4.081, 17.006], [-2.446, 6.485, 17.022], [1.722, 7.69, 17.033], [1.721, 2.919, 17.051], [-0.214, 1.724, 17.267], [-0.209, 8.858, 17.29], [-0.174, 6.522, 17.306], [-0.17, 11.188, 17.276], [-0.171, 4.068, 17.3], [-1.482, 7.658, 18.701], [-1.488, 5.291, 18.664], [-1.48, 2.918, 18.709], [2.68, 6.476, 18.687], [2.685, 4.116, 18.698], [0.772, 7.664, 19.018], [0.775, 5.288, 18.998], [0.775, 2.925, 19.03], [-3.401, 6.481, 19.004], [0.775, 10.005, 19.004], [-0.528, 6.473, 20.393], [-0.522, 4.109, 20.404], [-0.528, 1.746, 20.398], [3.648, 5.289, 20.38], [-0.528, 8.836, 20.406], [1.744, 6.47, 20.709], [1.742, 4.119, 20.713], [-2.438, 7.657, 20.715], [-2.433, 5.286, 20.704], [1.739, 8.831, 20.718], [0.438, 5.286, 22.098], [0.435, 2.941, 22.098], [-3.737, 6.472, 22.095], [0.432, 10.008, 22.108], [0.442, 7.652, 22.098], [2.701, 5.286, 22.4], [-1.47, 8.831, 22.417], [-1.467, 6.471, 22.409], [-1.468, 4.111, 22.431], [2.706, 7.653, 22.412], [1.411, 4.109, 23.822], [-2.769, 7.641, 23.785], [-2.77, 5.299, 23.806], [1.409, 8.825, 23.816], [1.408, 6.476, 23.795], [-0.498, 10.013, 24.136], [-0.513, 7.649, 24.107], [-0.5, 5.287, 24.118], [-0.501, 2.932, 24.116], [3.667, 6.47, 24.107]]}}, {"contact_face": "(0001)", "contact_strains_percent": [0.7, -2.7], "area_angstrom2": 73.9, "formula": "Be153In36P36", "electron_barrier_eV": -0.17, "hole_barrier_eV": 1.51, "interface_energy_J_per_m2": 1.69, "k_mesh": [4, 2, 1], "largest_force_eV_per_angstrom": 0.075, "relaxation_settled": true, "thickest_mixed_layer_angstrom": 0.0, "contact_atoms": 153, "contact_atoms_over_3.6_angstrom_from_the_semiconductors": 119, "structure_from_the_learned_potential": {"lattice_angstrom": [[0.0, 5.904, 0.0], [-12.523, 0.0, 0.0], [3.08, 0.165, 41.598]], "species": ["Be", "Be", "Be", "Be", "Be", "Be", "Be", "Be", "Be", "Be", "Be", "Be", "Be", "Be", "Be", "Be", "Be", "Be", "Be", "Be", "Be", "Be", "Be", "Be", "Be", "Be", "Be", "Be", "Be", "Be", "Be", "Be", "Be", "Be", "P", "P", "P", "In", "In", "In", "In", "In", "In", "P", "P", "P", "P", "P", "P", "In", "In", "In", "In", "In", "In", "P", "P", "P", "In", "In", "In", "P", "P", "P", "In", "In", "In", "P", "P", "P", "In", "In", "In", "P", "P", "P", "In", "In", "In", "P", "P", "P", "In", "In", "In", "P", "P", "P", "In", "In", "In", "P", "P", "P", "P", "P", "P", "In", "In", "In", "In", "In", "In", "P", "P", "P", "Be", "Be", "Be", "Be", "Be", "Be", "Be", "Be", "Be", "Be", "Be", "Be", "Be", "Be", "Be", "Be", "Be", "Be", "Be", "Be", "Be", "Be", "Be", "Be", "Be", "Be", "Be", "Be", "Be", "Be", "Be", "Be", "Be", "Be", "Be", "Be", "Be", "Be", "Be", "Be", "Be", "Be", "Be", "Be", "Be", "Be", "Be", "Be", "Be", "Be", "Be", "Be", "Be", "Be", "Be", "Be", "Be", "Be", "Be", "Be", "Be", "Be", "Be", "Be", "Be", "Be", "Be", "Be", "Be", "Be", "Be", "Be", "Be", "Be", "Be", "Be", "Be", "Be", "Be", "Be", "Be", "Be", "Be", "Be", "Be", "Be", "Be", "Be", "Be", "Be", "Be", "Be", "Be", "Be", "Be", "Be", "Be", "Be", "Be", "Be", "Be", "Be", "Be", "Be", "Be", "Be", "Be", "Be", "Be", "Be", "Be", "Be", "Be", "Be", "Be", "Be", "Be", "Be", "Be"], "cartesian_positions_angstrom": [[-5.977, 5.04, -15.484], [-8.19, 5.377, -15.471], [-3.762, 4.677, -15.469], [-11.881, 4.006, -15.46], [-1.54, 4.342, -15.45], [-0.082, 0.167, -15.447], [-4.507, 0.886, -15.432], [-5.232, 2.972, -15.422], [-10.415, 5.742, -15.42], [-9.66, 3.649, -15.42], [-11.116, 1.931, -15.42], [-7.438, 3.329, -15.419], [-0.829, 2.264, -15.413], [-6.701, 1.237, -15.41], [-2.285, 0.516, -15.397], [-8.904, 1.584, -15.397], [-3.008, 2.616, -15.392], [-4.768, 5.455, -13.769], [-7.006, 5.82, -13.697], [-9.204, 0.281, -13.692], [-2.589, 5.11, -13.676], [-12.127, 2.78, -13.669], [-0.351, 4.778, -13.661], [-10.7, 4.471, -13.654], [-6.222, 3.821, -13.621], [-4.029, 3.453, -13.611], [-8.45, 4.135, -13.609], [-11.394, 0.659, -13.594], [-1.08, 0.992, -13.579], [-3.299, 1.353, -13.572], [-5.467, 1.73, -13.556], [-7.675, 2.074, -13.513], [-9.908, 2.423, -13.492], [-1.818, 3.06, -13.435], [-2.105, 1.632, -11.619], [-10.371, 1.387, -11.594], [-6.392, 1.485, -11.569], [-4.192, 5.834, -11.448], [-0.042, 5.845, -11.403], [-8.321, 5.648, -11.38], [-10.476, 2.933, -9.498], [-6.284, 2.935, -9.441], [-2.102, 3.023, -9.413], [-4.21, 4.431, -9.37], [-0.015, 4.441, -9.356], [-8.37, 4.337, -9.283], [-10.429, 1.469, -7.368], [-2.08, 1.489, -7.361], [-6.272, 1.503, -7.346], [-8.338, 0.027, -7.284], [-0.006, 0.002, -7.256], [-4.194, 0.021, -7.252], [-10.436, 2.952, -5.218], [-6.262, 2.952, -5.218], [-2.087, 2.952, -5.218], [0.0, 4.428, -5.218], [-8.349, 4.428, -5.218], [-4.174, 4.428, -5.218], [-8.349, 0.0, -3.131], [-4.174, 0.0, -3.131], [0.0, 0.0, -3.131], [-10.436, 1.476, -3.131], [-6.262, 1.476, -3.131], [-2.087, 1.476, -3.131], [-6.262, 2.952, -1.044], [-2.087, 2.952, -1.044], [-10.436, 2.952, -1.044], [-8.349, 4.428, -1.044], [-4.174, 4.428, -1.044], [0.0, 4.428, -1.044], [-4.174, 0.0, 1.044], [0.0, 0.0, 1.044], [-8.349, 0.0, 1.044], [-6.262, 1.476, 1.044], [-2.087, 1.476, 1.044], [-10.436, 1.476, 1.044], [-2.087, 2.952, 3.131], [-10.436, 2.952, 3.131], [-6.262, 2.952, 3.131], [-4.174, 4.428, 3.131], [0.0, 4.428, 3.131], [-8.349, 4.428, 3.131], [0.0, 0.0, 5.218], [-8.349, 0.0, 5.218], [-4.174, 0.0, 5.218], [-2.087, 1.476, 5.218], [-10.436, 1.476, 5.218], [-6.262, 1.476, 5.218], [-6.262, 2.961, 7.24], [-10.45, 2.955, 7.243], [-2.056, 2.949, 7.286], [-8.349, 4.404, 7.336], [-4.166, 4.406, 7.347], [-12.52, 4.449, 7.368], [-10.42, 1.417, 9.304], [-2.086, 1.478, 9.338], [-6.273, 1.46, 9.34], [-4.16, 0.056, 9.38], [-8.354, 5.876, 9.427], [-0.03, 5.886, 9.463], [-10.428, 2.729, 11.369], [-2.111, 2.904, 11.38], [-6.274, 2.889, 11.417], [-8.476, 4.417, 11.549], [-12.464, 4.368, 11.578], [-4.191, 4.588, 11.586], [-3.895, 0.112, 13.425], [-11.998, 5.365, 13.473], [-9.752, 5.025, 13.502], [-7.555, 4.672, 13.536], [-5.374, 4.299, 13.553], [-3.164, 3.929, 13.565], [-0.951, 3.608, 13.572], [-10.529, 1.172, 13.591], [-8.305, 0.859, 13.601], [-6.119, 0.503, 13.609], [-0.243, 1.504, 13.634], [-2.436, 1.824, 13.647], [-1.685, 5.73, 13.649], [-4.672, 2.139, 13.659], [-9.084, 2.861, 13.682], [-11.284, 3.227, 13.689], [-6.859, 2.513, 13.749], [-4.366, 3.467, 15.377], [-10.988, 4.528, 15.385], [-0.684, 4.866, 15.391], [-2.901, 5.201, 15.393], [-8.777, 4.189, 15.399], [-5.086, 5.565, 15.4], [-9.523, 0.358, 15.402], [-11.75, 0.697, 15.41], [-7.318, 0.017, 15.411], [-12.483, 2.775, 15.413], [-6.571, 3.829, 15.42], [-3.632, 1.375, 15.429], [-2.159, 3.114, 15.444], [-1.432, 1.04, 15.449], [-5.841, 1.724, 15.458], [-10.284, 2.418, 15.46], [-8.055, 2.085, 15.475], [-5.381, 4.289, 17.217], [-4.644, 2.206, 17.217], [-3.907, 0.122, 17.217], [-7.591, 4.637, 17.217], [-6.854, 2.553, 17.217], [-6.117, 0.469, 17.217], [-9.801, 4.984, 17.217], [-9.064, 2.9, 17.217], [-8.327, 0.817, 17.217], [-12.011, 5.331, 17.217], [-11.274, 3.248, 17.217], [-10.537, 1.164, 17.217], [-1.697, 5.678, 17.217], [-0.961, 3.595, 17.217], [-0.224, 1.511, 17.217], [-3.171, 3.942, 17.217], [-2.434, 1.858, 17.217], [-5.105, 5.554, 19.004], [-4.369, 3.47, 19.004], [-3.632, 1.386, 19.004], [-7.315, 5.901, 19.004], [-6.579, 3.817, 19.004], [-5.842, 1.734, 19.004], [-9.525, 0.345, 19.004], [-8.789, 4.165, 19.004], [-8.052, 2.081, 19.004], [-11.735, 0.692, 19.004], [-10.999, 4.512, 19.004], [-10.262, 2.428, 19.004], [-1.422, 1.039, 19.004], [-0.685, 4.859, 19.004], [-12.472, 2.776, 19.004], [-2.895, 5.206, 19.004], [-2.159, 3.123, 19.004], [-5.381, 4.289, 20.789], [-4.644, 2.206, 20.789], [-3.907, 0.122, 20.789], [-7.591, 4.637, 20.789], [-6.854, 2.553, 20.789], [-6.117, 0.469, 20.789], [-9.801, 4.984, 20.789], [-9.064, 2.9, 20.789], [-8.327, 0.817, 20.789], [-12.011, 5.331, 20.789], [-11.274, 3.248, 20.789], [-10.537, 1.164, 20.789], [-1.697, 5.678, 20.789], [-0.961, 3.595, 20.789], [-0.224, 1.511, 20.789], [-3.171, 3.942, 20.789], [-2.434, 1.858, 20.789], [-5.105, 5.554, 22.576], [-4.369, 3.47, 22.576], [-3.632, 1.386, 22.576], [-7.315, 5.901, 22.576], [-6.579, 3.817, 22.576], [-5.842, 1.734, 22.576], [-9.525, 0.345, 22.576], [-8.789, 4.165, 22.576], [-8.052, 2.081, 22.576], [-11.735, 0.692, 22.576], [-10.999, 4.512, 22.576], [-10.262, 2.428, 22.576], [-1.422, 1.039, 22.576], [-0.685, 4.859, 22.576], [-12.472, 2.776, 22.576], [-2.895, 5.206, 22.576], [-2.159, 3.123, 22.576], [-5.381, 4.289, 24.361], [-4.644, 2.206, 24.361], [-3.907, 0.122, 24.361], [-7.591, 4.637, 24.361], [-6.854, 2.553, 24.361], [-6.117, 0.469, 24.361], [-9.801, 4.984, 24.361], [-9.064, 2.9, 24.361], [-8.327, 0.817, 24.361], [-12.011, 5.331, 24.361], [-11.274, 3.248, 24.361], [-10.537, 1.164, 24.361], [-1.697, 5.678, 24.361], [-0.961, 3.595, 24.361], [-0.224, 1.511, 24.361], [-3.171, 3.942, 24.361], [-2.434, 1.858, 24.361]]}, "structure_relaxed_in_r2scan": {"lattice_angstrom": [[0.0, 5.904, 0.0], [-12.523, 0.0, 0.0], [3.061, 0.175, 41.537]], "species": ["Be", "Be", "Be", "Be", "Be", "Be", "Be", "Be", "Be", "Be", "Be", "Be", "Be", "Be", "Be", "Be", "Be", "Be", "Be", "Be", "Be", "Be", "Be", "Be", "Be", "Be", "Be", "Be", "Be", "Be", "Be", "Be", "Be", "Be", "P", "P", "P", "In", "In", "In", "In", "In", "In", "P", "P", "P", "P", "P", "P", "In", "In", "In", "In", "In", "In", "P", "P", "P", "In", "In", "In", "P", "P", "P", "In", "In", "In", "P", "P", "P", "In", "In", "In", "P", "P", "P", "In", "In", "In", "P", "P", "P", "In", "In", "In", "P", "P", "P", "In", "In", "In", "P", "P", "P", "P", "P", "P", "In", "In", "In", "In", "In", "In", "P", "P", "P", "Be", "Be", "Be", "Be", "Be", "Be", "Be", "Be", "Be", "Be", "Be", "Be", "Be", "Be", "Be", "Be", "Be", "Be", "Be", "Be", "Be", "Be", "Be", "Be", "Be", "Be", "Be", "Be", "Be", "Be", "Be", "Be", "Be", "Be", "Be", "Be", "Be", "Be", "Be", "Be", "Be", "Be", "Be", "Be", "Be", "Be", "Be", "Be", "Be", "Be", "Be", "Be", "Be", "Be", "Be", "Be", "Be", "Be", "Be", "Be", "Be", "Be", "Be", "Be", "Be", "Be", "Be", "Be", "Be", "Be", "Be", "Be", "Be", "Be", "Be", "Be", "Be", "Be", "Be", "Be", "Be", "Be", "Be", "Be", "Be", "Be", "Be", "Be", "Be", "Be", "Be", "Be", "Be", "Be", "Be", "Be", "Be", "Be", "Be", "Be", "Be", "Be", "Be", "Be", "Be", "Be", "Be", "Be", "Be", "Be", "Be", "Be", "Be", "Be", "Be", "Be", "Be", "Be", "Be"], "cartesian_positions_angstrom": [[-5.96, 5.028, -15.47], [-8.16, 5.375, -15.441], [-3.737, 4.664, -15.454], [-11.856, 3.996, -15.446], [-1.529, 4.321, -15.444], [-0.062, 0.158, -15.452], [-4.47, 0.86, -15.438], [-5.221, 2.958, -15.414], [-10.386, 5.719, -15.406], [-9.646, 3.655, -15.403], [-11.108, 1.912, -15.381], [-7.417, 3.318, -15.377], [-0.805, 2.24, -15.387], [-6.683, 1.223, -15.396], [-2.274, 0.495, -15.393], [-8.887, 1.564, -15.347], [-3.0, 2.592, -15.382], [-4.759, 5.459, -13.758], [-6.968, 5.815, -13.677], [-9.229, 0.284, -13.662], [-2.573, 5.09, -13.663], [-12.132, 2.782, -13.659], [-0.365, 4.782, -13.646], [-10.69, 4.456, -13.641], [-6.197, 3.822, -13.616], [-4.029, 3.433, -13.627], [-8.46, 4.137, -13.574], [-11.406, 0.649, -13.591], [-1.087, 0.978, -13.598], [-3.285, 1.336, -13.572], [-5.446, 1.71, -13.535], [-7.662, 2.09, -13.485], [-9.9, 2.415, -13.459], [-1.802, 3.067, -13.428], [-2.099, 1.64, -11.564], [-10.353, 1.326, -11.572], [-6.484, 1.496, -11.542], [-4.218, 5.973, -11.44], [-0.077, 5.872, -11.4], [-8.325, 5.597, -11.366], [-10.486, 2.887, -9.505], [-6.28, 2.955, -9.441], [-2.122, 3.05, -9.43], [-4.228, 4.475, -9.387], [-0.0, 4.425, -9.353], [-8.398, 4.316, -9.244], [-10.46, 1.494, -7.331], [-2.102, 1.511, -7.35], [-6.266, 1.488, -7.326], [-8.37, 0.035, -7.282], [-0.012, 0.026, -7.287], [-4.184, 0.027, -7.29], [-10.436, 2.952, -5.218], [-6.262, 2.952, -5.218], [-2.087, 2.952, -5.218], [0.0, 4.428, -5.218], [-8.349, 4.428, -5.218], [-4.174, 4.428, -5.218], [-8.349, 0.0, -3.131], [-4.174, 0.0, -3.131], [0.0, 0.0, -3.131], [-10.436, 1.476, -3.131], [-6.262, 1.476, -3.131], [-2.087, 1.476, -3.131], [-6.262, 2.952, -1.044], [-2.087, 2.952, -1.044], [-10.436, 2.952, -1.044], [-8.349, 4.428, -1.044], [-4.174, 4.428, -1.044], [0.0, 4.428, -1.044], [-4.174, 0.0, 1.044], [0.0, 0.0, 1.044], [-8.349, 0.0, 1.044], [-6.262, 1.476, 1.044], [-2.087, 1.476, 1.044], [-10.436, 1.476, 1.044], [-2.087, 2.952, 3.131], [-10.436, 2.952, 3.131], [-6.262, 2.952, 3.131], [-4.174, 4.428, 3.131], [0.0, 4.428, 3.131], [-8.349, 4.428, 3.131], [0.0, 0.0, 5.218], [-8.349, 0.0, 5.218], [-4.174, 0.0, 5.218], [-2.087, 1.476, 5.218], [-10.436, 1.476, 5.218], [-6.262, 1.476, 5.218], [-6.263, 2.97, 7.296], [-10.451, 2.984, 7.281], [-2.09, 2.974, 7.291], [-8.345, 4.434, 7.324], [-4.182, 4.456, 7.351], [-12.54, 4.443, 7.329], [-10.468, 1.367, 9.249], [-2.074, 1.463, 9.354], [-6.298, 1.51, 9.396], [-4.191, 0.084, 9.435], [-8.357, 5.898, 9.44], [-0.03, 5.834, 9.501], [-10.414, 2.645, 11.372], [-2.149, 2.903, 11.404], [-6.309, 2.999, 11.451], [-8.561, 4.432, 11.534], [-12.439, 4.274, 11.573], [-4.184, 4.562, 11.569], [-3.892, 0.114, 13.43], [-11.99, 5.361, 13.46], [-9.747, 5.035, 13.494], [-7.533, 4.66, 13.536], [-5.372, 4.285, 13.575], [-3.174, 3.932, 13.599], [-0.966, 3.599, 13.604], [-10.549, 1.178, 13.581], [-8.288, 0.866, 13.625], [-6.117, 0.48, 13.635], [-0.255, 1.498, 13.649], [-2.458, 1.827, 13.658], [-1.695, 5.728, 13.671], [-4.663, 2.132, 13.677], [-9.056, 2.857, 13.691], [-11.315, 3.232, 13.669], [-6.849, 2.503, 13.771], [-4.364, 3.445, 15.405], [-10.974, 4.515, 15.358], [-0.674, 4.862, 15.39], [-2.893, 5.193, 15.396], [-8.771, 4.169, 15.405], [-5.089, 5.542, 15.393], [-9.507, 0.359, 15.39], [-11.738, 0.702, 15.416], [-7.31, 0.005, 15.42], [-12.475, 2.764, 15.416], [-6.558, 3.811, 15.448], [-3.622, 1.37, 15.459], [-2.15, 3.108, 15.459], [-1.424, 1.04, 15.454], [-5.826, 1.709, 15.472], [-10.249, 2.42, 15.454], [-8.048, 2.072, 15.481], [-5.378, 4.296, 17.205], [-4.641, 2.216, 17.233], [-3.907, 0.128, 17.194], [-7.587, 4.648, 17.201], [-6.851, 2.557, 17.243], [-6.118, 0.477, 17.225], [-9.802, 4.997, 17.175], [-9.062, 2.909, 17.222], [-8.327, 0.825, 17.221], [-12.008, 5.347, 17.182], [-11.273, 3.259, 17.197], [-10.543, 1.177, 17.212], [-1.701, 5.687, 17.215], [-0.958, 3.606, 17.209], [-0.226, 1.525, 17.223], [-3.172, 3.947, 17.198], [-2.438, 1.864, 17.234], [-5.096, 5.544, 18.99], [-4.361, 3.458, 18.998], [-3.624, 1.374, 19.008], [-7.307, 5.896, 18.998], [-6.57, 3.809, 18.999], [-5.837, 1.724, 19.014], [-9.515, 0.335, 18.986], [-8.78, 4.155, 18.99], [-8.042, 2.072, 19.009], [-11.731, 0.686, 18.995], [-10.99, 4.502, 18.977], [-10.253, 2.416, 19.002], [-1.414, 1.031, 19.002], [-0.676, 4.856, 18.984], [-12.463, 2.768, 18.992], [-2.883, 5.196, 18.99], [-2.147, 3.112, 19.0], [-5.379, 4.299, 20.778], [-4.641, 2.215, 20.792], [-3.905, 0.128, 20.772], [-7.593, 4.649, 20.773], [-6.855, 2.564, 20.789], [-6.115, 0.48, 20.786], [-9.799, 4.991, 20.763], [-9.064, 2.908, 20.78], [-8.327, 0.827, 20.78], [-12.009, 5.341, 20.765], [-11.27, 3.255, 20.772], [-10.538, 1.172, 20.782], [-1.698, 5.688, 20.771], [-0.96, 3.607, 20.775], [-0.223, 1.523, 20.776], [-3.172, 3.949, 20.772], [-2.436, 1.867, 20.786], [-5.099, 5.544, 22.552], [-4.363, 3.464, 22.567], [-3.627, 1.378, 22.563], [-7.309, 5.895, 22.562], [-6.576, 3.812, 22.56], [-5.835, 1.728, 22.579], [-9.515, 0.334, 22.547], [-8.781, 4.156, 22.547], [-8.043, 2.076, 22.567], [-11.731, 0.683, 22.56], [-10.994, 4.502, 22.544], [-10.252, 2.419, 22.56], [-1.413, 1.032, 22.556], [-0.68, 4.852, 22.543], [-12.465, 2.768, 22.56], [-2.889, 5.197, 22.544], [-2.151, 3.117, 22.554], [-5.389, 4.307, 24.341], [-4.648, 2.224, 24.378], [-3.91, 0.134, 24.33], [-7.597, 4.652, 24.326], [-6.857, 2.573, 24.366], [-6.121, 0.484, 24.352], [-9.804, 4.991, 24.318], [-9.07, 2.912, 24.337], [-8.331, 0.829, 24.346], [-12.013, 5.343, 24.32], [-11.276, 3.255, 24.354], [-10.54, 1.17, 24.351], [-1.698, 5.685, 24.311], [-0.966, 3.607, 24.329], [-0.226, 1.52, 24.345], [-3.175, 3.952, 24.331], [-2.434, 1.872, 24.353]]}}, {"contact_face": "(0001)", "contact_strains_percent": [3.7, -2.7], "area_angstrom2": 49.3, "formula": "Be88In24P24", "electron_barrier_eV": -0.18, "hole_barrier_eV": 1.51, "interface_energy_J_per_m2": 1.75, "k_mesh": [4, 4, 1], "largest_force_eV_per_angstrom": 0.063, "relaxation_settled": true, "thickest_mixed_layer_angstrom": 0.0, "contact_atoms": 88, "contact_atoms_over_3.6_angstrom_from_the_semiconductors": 66, "structure_from_the_learned_potential": {"lattice_angstrom": [[0.0, 5.904, 0.0], [-8.349, 0.0, 0.0], [2.938, -1.591, 39.709]], "species": ["Be", "Be", "Be", "Be", "Be", "Be", "Be", "Be", "Be", "Be", "Be", "Be", "Be", "Be", "Be", "Be", "Be", "Be", "Be", "Be", "Be", "Be", "P", "P", "In", "In", "In", "In", "P", "P", "P", "P", "In", "In", "In", "In", "P", "P", "In", "In", "P", "P", "In", "In", "P", "P", "In", "In", "P", "P", "In", "In", "P", "P", "In", "In", "P", "P", "In", "In", "P", "P", "P", "P", "In", "In", "In", "In", "P", "P", "Be", "Be", "Be", "Be", "Be", "Be", "Be", "Be", "Be", "Be", "Be", "Be", "Be", "Be", "Be", "Be", "Be", "Be", "Be", "Be", "Be", "Be", "Be", "Be", "Be", "Be", "Be", "Be", "Be", "Be", "Be", "Be", "Be", "Be", "Be", "Be", "Be", "Be", "Be", "Be", "Be", "Be", "Be", "Be", "Be", "Be", "Be", "Be", "Be", "Be", "Be", "Be", "Be", "Be", "Be", "Be", "Be", "Be", "Be", "Be", "Be", "Be", "Be", "Be", "Be", "Be"], "cartesian_positions_angstrom": [[-8.044, 5.065, -15.448], [-3.504, 4.018, -15.437], [-5.752, 4.54, -15.428], [-4.261, 0.252, -15.41], [-1.994, 5.621, -15.409], [-1.223, 3.49, -15.387], [-2.741, 1.877, -15.382], [-5.035, 2.406, -15.376], [-0.466, 1.342, -15.371], [-6.538, 0.788, -15.36], [-7.274, 2.956, -15.346], [-0.71, 5.891, -13.736], [-6.79, 5.324, -13.671], [-3.746, 2.756, -13.654], [-4.481, 4.805, -13.646], [-2.251, 4.34, -13.631], [-8.327, 3.828, -13.577], [-2.959, 0.577, -13.576], [-5.242, 1.106, -13.56], [-7.548, 1.656, -13.537], [-1.477, 2.222, -13.487], [-6.007, 3.226, -13.439], [-6.32, 1.6, -11.627], [-1.997, 1.408, -11.524], [-4.183, 5.864, -11.395], [-8.297, 5.71, -11.388], [-2.104, 2.948, -9.466], [-6.237, 2.971, -9.408], [-4.169, 4.44, -9.344], [-8.337, 4.369, -9.299], [-2.086, 1.498, -7.345], [-6.249, 1.475, -7.34], [-0.003, 0.028, -7.265], [-4.16, 0.026, -7.256], [-2.087, 2.952, -5.218], [-6.262, 2.952, -5.218], [-4.174, 4.428, -5.218], [0.0, 4.428, -5.218], [0.0, 0.0, -3.131], [-4.174, 0.0, -3.131], [-2.087, 1.476, -3.131], [-6.262, 1.476, -3.131], [-6.262, 2.952, -1.044], [-2.087, 2.952, -1.044], [0.0, 4.428, -1.044], [-4.174, 4.428, -1.044], [-4.174, 0.0, 1.044], [0.0, 0.0, 1.044], [-6.262, 1.476, 1.044], [-2.087, 1.476, 1.044], [-2.087, 2.952, 3.131], [-6.262, 2.952, 3.131], [-4.174, 4.428, 3.131], [0.0, 4.428, 3.131], [0.0, 0.0, 5.218], [-4.174, 0.0, 5.218], [-2.087, 1.476, 5.218], [-6.262, 1.476, 5.218], [-6.254, 2.988, 7.248], [-2.108, 2.975, 7.265], [-0.005, 4.422, 7.341], [-4.18, 4.457, 7.349], [-2.101, 1.425, 9.312], [-6.278, 1.476, 9.316], [-0.004, 0.025, 9.396], [-4.212, 5.89, 9.483], [-6.306, 2.859, 11.388], [-2.036, 2.787, 11.396], [-4.123, 4.327, 11.524], [-0.051, 4.622, 11.657], [-8.135, 0.279, 13.454], [-3.621, 5.169, 13.474], [-1.334, 4.582, 13.544], [-7.344, 4.013, 13.551], [-5.12, 3.522, 13.563], [-2.105, 0.87, 13.569], [-5.862, 5.694, 13.617], [-0.557, 2.389, 13.634], [-6.611, 1.854, 13.639], [-4.34, 1.376, 13.647], [-2.839, 2.938, 13.74], [-2.325, 5.42, 15.356], [-6.12, 4.368, 15.366], [-4.602, 0.066, 15.376], [-0.044, 4.894, 15.372], [-0.816, 1.113, 15.377], [-7.633, 2.735, 15.384], [-3.85, 3.828, 15.394], [-6.889, 0.599, 15.398], [-1.541, 3.272, 15.404], [-5.36, 2.204, 15.414], [-3.063, 1.658, 15.435], [-3.599, 5.122, 17.17], [-2.838, 2.97, 17.185], [-2.078, 0.822, 17.188], [-5.875, 5.657, 17.177], [-5.119, 3.51, 17.168], [-4.359, 1.362, 17.192], [-8.154, 0.283, 17.168], [-7.397, 4.042, 17.161], [-6.636, 1.894, 17.199], [-1.32, 4.579, 17.167], [-0.561, 2.427, 17.181], [-3.839, 3.81, 18.957], [-3.079, 1.663, 18.973], [-2.322, 5.419, 18.954], [-6.116, 4.347, 18.951], [-5.355, 2.2, 18.966], [-4.597, 0.052, 18.965], [-0.043, 4.882, 18.955], [-7.632, 2.739, 18.958], [-6.874, 0.589, 18.964], [-1.562, 3.273, 18.955], [-0.8, 1.125, 18.959], [-3.597, 5.11, 20.748], [-2.84, 2.962, 20.74], [-2.08, 0.818, 20.748], [-5.875, 5.648, 20.751], [-5.117, 3.501, 20.731], [-4.357, 1.353, 20.753], [-8.15, 0.282, 20.743], [-7.393, 4.038, 20.739], [-6.635, 1.89, 20.746], [-1.321, 4.577, 20.74], [-0.561, 2.427, 20.73], [-3.835, 3.805, 22.514], [-3.082, 1.656, 22.541], [-2.325, 5.413, 22.537], [-6.111, 4.338, 22.517], [-5.352, 2.188, 22.522], [-4.595, 0.045, 22.544], [-0.042, 4.882, 22.527], [-7.633, 2.73, 22.515], [-6.876, 0.585, 22.538], [-1.557, 3.267, 22.494], [-0.806, 1.12, 22.524]]}, "structure_relaxed_in_r2scan": {"lattice_angstrom": [[0.0, 5.904, 0.0], [-8.349, 0.0, 0.0], [2.941, -1.614, 39.661]], "species": ["Be", "Be", "Be", "Be", "Be", "Be", "Be", "Be", "Be", "Be", "Be", "Be", "Be", "Be", "Be", "Be", "Be", "Be", "Be", "Be", "Be", "Be", "P", "P", "In", "In", "In", "In", "P", "P", "P", "P", "In", "In", "In", "In", "P", "P", "In", "In", "P", "P", "In", "In", "P", "P", "In", "In", "P", "P", "In", "In", "P", "P", "In", "In", "P", "P", "In", "In", "P", "P", "P", "P", "In", "In", "In", "In", "P", "P", "Be", "Be", "Be", "Be", "Be", "Be", "Be", "Be", "Be", "Be", "Be", "Be", "Be", "Be", "Be", "Be", "Be", "Be", "Be", "Be", "Be", "Be", "Be", "Be", "Be", "Be", "Be", "Be", "Be", "Be", "Be", "Be", "Be", "Be", "Be", "Be", "Be", "Be", "Be", "Be", "Be", "Be", "Be", "Be", "Be", "Be", "Be", "Be", "Be", "Be", "Be", "Be", "Be", "Be", "Be", "Be", "Be", "Be", "Be", "Be", "Be", "Be", "Be", "Be", "Be", "Be"], "cartesian_positions_angstrom": [[-8.04, 5.084, -15.438], [-3.512, 4.034, -15.426], [-5.756, 4.566, -15.434], [-4.257, 0.271, -15.41], [-1.999, 5.633, -15.404], [-1.225, 3.509, -15.385], [-2.738, 1.887, -15.369], [-5.044, 2.422, -15.353], [-0.461, 1.351, -15.362], [-6.546, 0.809, -15.359], [-7.276, 2.979, -15.328], [-0.723, 5.922, -13.737], [-6.776, 5.342, -13.675], [-3.748, 2.769, -13.655], [-4.488, 4.819, -13.653], [-2.253, 4.347, -13.638], [-8.352, 3.852, -13.56], [-2.968, 0.583, -13.59], [-5.264, 1.118, -13.555], [-7.544, 1.684, -13.527], [-1.475, 2.222, -13.474], [-5.995, 3.274, -13.469], [-6.334, 1.534, -11.584], [-1.992, 1.346, -11.501], [-4.198, 5.836, -11.417], [-8.274, 5.674, -11.394], [-2.104, 2.92, -9.478], [-6.235, 2.952, -9.432], [-4.169, 4.42, -9.348], [-8.343, 4.338, -9.286], [-2.09, 1.491, -7.326], [-6.252, 1.477, -7.326], [-0.002, 0.024, -7.29], [-4.165, 0.02, -7.282], [-2.087, 2.952, -5.218], [-6.262, 2.952, -5.218], [-4.174, 4.428, -5.218], [0.0, 4.428, -5.218], [0.0, 0.0, -3.131], [-4.174, 0.0, -3.131], [-2.087, 1.476, -3.131], [-6.262, 1.476, -3.131], [-6.262, 2.952, -1.044], [-2.087, 2.952, -1.044], [0.0, 4.428, -1.044], [-4.174, 4.428, -1.044], [-4.174, 0.0, 1.044], [0.0, 0.0, 1.044], [-6.262, 1.476, 1.044], [-2.087, 1.476, 1.044], [-2.087, 2.952, 3.131], [-6.262, 2.952, 3.131], [-4.174, 4.428, 3.131], [0.0, 4.428, 3.131], [0.0, 0.0, 5.218], [-4.174, 0.0, 5.218], [-2.087, 1.476, 5.218], [-6.262, 1.476, 5.218], [-6.248, 2.983, 7.279], [-2.097, 2.978, 7.293], [0.004, 4.431, 7.326], [-4.175, 4.459, 7.334], [-2.081, 1.421, 9.315], [-6.254, 1.485, 9.347], [0.026, 0.031, 9.412], [-4.186, 5.882, 9.501], [-6.308, 2.89, 11.424], [-1.987, 2.776, 11.42], [-4.096, 4.293, 11.519], [-0.053, 4.597, 11.618], [-8.128, 0.286, 13.476], [-3.626, 5.158, 13.486], [-1.322, 4.585, 13.559], [-7.35, 4.01, 13.58], [-5.12, 3.516, 13.612], [-2.121, 0.868, 13.574], [-5.872, 5.697, 13.656], [-0.554, 2.381, 13.653], [-6.611, 1.849, 13.65], [-4.344, 1.371, 13.67], [-2.839, 2.955, 13.751], [-2.338, 5.418, 15.365], [-6.124, 4.368, 15.382], [-4.603, 0.067, 15.393], [-0.041, 4.89, 15.378], [-0.821, 1.114, 15.388], [-7.64, 2.739, 15.409], [-3.858, 3.825, 15.408], [-6.907, 0.606, 15.406], [-1.54, 3.268, 15.419], [-5.363, 2.199, 15.433], [-3.066, 1.664, 15.438], [-3.602, 5.112, 17.158], [-2.831, 2.955, 17.185], [-2.084, 0.82, 17.182], [-5.878, 5.654, 17.177], [-5.123, 3.503, 17.17], [-4.352, 1.35, 17.197], [-8.151, 0.275, 17.164], [-7.394, 4.032, 17.163], [-6.635, 1.883, 17.196], [-1.322, 4.572, 17.163], [-0.559, 2.417, 17.185], [-3.844, 3.816, 18.944], [-3.08, 1.673, 18.967], [-2.328, 5.426, 18.948], [-6.12, 4.353, 18.946], [-5.365, 2.206, 18.962], [-4.599, 0.059, 18.955], [-0.042, 4.887, 18.948], [-7.636, 2.744, 18.954], [-6.882, 0.598, 18.958], [-1.564, 3.278, 18.946], [-0.81, 1.131, 18.954], [-3.6, 5.104, 20.73], [-2.832, 2.958, 20.714], [-2.082, 0.81, 20.732], [-5.873, 5.638, 20.731], [-5.117, 3.491, 20.714], [-4.356, 1.351, 20.743], [-8.15, 0.276, 20.73], [-7.391, 4.029, 20.721], [-6.628, 1.884, 20.732], [-1.318, 4.566, 20.721], [-0.567, 2.422, 20.718], [-3.843, 3.814, 22.482], [-3.08, 1.661, 22.517], [-2.328, 5.419, 22.51], [-6.112, 4.341, 22.491], [-5.36, 2.204, 22.504], [-4.601, 0.058, 22.524], [-0.044, 4.886, 22.503], [-7.64, 2.734, 22.486], [-6.876, 0.589, 22.52], [-1.559, 3.273, 22.477], [-0.817, 1.129, 22.502]]}}, {"contact_face": "(0001)", "contact_strains_percent": [5.3, 0.4], "area_angstrom2": 98.6, "formula": "Be168In51P52", "electron_barrier_eV": -0.14, "hole_barrier_eV": 1.48, "interface_energy_J_per_m2": 1.65, "rough_electron_barriers_at_the_semiconductors_upper_and_lower_faces_from_the_field_in_its_middle_eV": [-0.07, -0.21], "k_mesh": [4, 4, 1], "largest_force_eV_per_angstrom": 0.053, "relaxation_settled": true, "thickest_mixed_layer_angstrom": 0.1, "contact_atoms": 168, "contact_atoms_over_3.6_angstrom_from_the_semiconductors": 127, "structure_from_the_learned_potential": {"lattice_angstrom": [[8.349, 5.904, 0.0], [-8.349, 5.904, 0.0], [-6.044, 1.081, 41.499]], "species": ["Be", "Be", "Be", "Be", "Be", "Be", "Be", "Be", "Be", "Be", "Be", "Be", "Be", "Be", "Be", "Be", "Be", "Be", "Be", "Be", "Be", "Be", "Be", "Be", "Be", "Be", "Be", "Be", "Be", "Be", "Be", "Be", "Be", "Be", "Be", "Be", "Be", "Be", "Be", "Be", "Be", "P", "P", "P", "P", "In", "In", "In", "In", "In", "In", "In", "In", "P", "P", "P", "P", "P", "P", "P", "P", "In", "In", "In", "In", "In", "In", "In", "In", "P", "P", "P", "P", "In", "In", "In", "In", "P", "P", "P", "P", "In", "In", "In", "In", "P", "P", "P", "P", "In", "In", "In", "In", "P", "P", "P", "P", "In", "In", "In", "In", "P", "P", "P", "P", "In", "In", "In", "In", "P", "P", "P", "P", "P", "P", "In", "In", "In", "P", "In", "P", "In", "In", "In", "P", "P", "P", "P", "In", "P", "P", "P", "In", "In", "In", "In", "P", "In", "In", "In", "Be", "P", "P", "P", "P", "Be", "Be", "Be", "Be", "Be", "Be", "Be", "Be", "Be", "Be", "Be", "Be", "Be", "Be", "Be", "Be", "Be", "Be", "Be", "Be", "Be", "Be", "Be", "Be", "Be", "Be", "Be", "Be", "Be", "Be", "Be", "Be", "Be", "Be", "Be", "Be", "Be", "Be", "Be", "Be", "Be", "Be", "Be", "Be", "Be", "Be", "Be", "Be", "Be", "Be", "Be", "Be", "Be", "Be", "Be", "Be", "Be", "Be", "Be", "Be", "Be", "Be", "Be", "Be", "Be", "Be", "Be", "Be", "Be", "Be", "Be", "Be", "Be", "Be", "Be", "Be", "Be", "Be", "Be", "Be", "Be", "Be", "Be", "Be", "Be", "Be", "Be", "Be", "Be", "Be", "Be", "Be", "Be", "Be", "Be", "Be", "Be", "Be", "Be", "Be", "Be", "Be", "Be", "Be", "Be", "Be", "Be", "Be", "Be", "Be", "Be", "Be", "Be", "Be", "Be", "Be", "Be", "Be", "Be", "Be", "Be", "Be", "Be", "Be", "Be", "Be"], "cartesian_positions_angstrom": [[-4.16, 5.282, -15.344], [-0.585, 11.191, -15.345], [0.615, 5.287, -15.345], [-1.809, 1.372, -15.333], [1.838, 7.276, -15.333], [5.379, 5.275, -15.306], [-0.608, 3.336, -15.316], [0.639, 9.241, -15.315], [2.997, 5.276, -15.306], [2.996, 9.242, -15.305], [0.592, 1.382, -15.302], [-2.965, 3.338, -15.304], [-0.561, 7.287, -15.302], [-1.79, 5.325, -15.296], [-6.53, 5.326, -15.296], [4.19, 7.265, -15.289], [-1.778, 9.201, -15.282], [1.808, 3.298, -15.282], [-5.349, 7.239, -15.262], [-2.971, 7.237, -15.262], [4.188, 3.24, -15.208], [-0.636, 0.737, -13.608], [0.664, 6.641, -13.607], [-2.958, 4.668, -13.58], [-5.364, 4.669, -13.58], [-1.746, 10.552, -13.571], [1.776, 4.648, -13.571], [4.188, 8.69, -13.564], [0.575, 10.554, -13.562], [-0.545, 4.651, -13.563], [4.19, 4.643, -13.539], [-0.565, 8.649, -13.531], [0.594, 2.746, -13.529], [3.029, 6.641, -13.497], [5.347, 6.642, -13.496], [-1.601, 6.622, -13.485], [-6.721, 6.622, -13.483], [1.822, 8.643, -13.434], [-1.795, 2.74, -13.433], [-2.879, 8.648, -13.376], [2.904, 2.747, -13.372], [1.958, 7.394, -11.605], [-1.933, 1.49, -11.603], [-6.01, 7.479, -11.569], [-2.311, 7.482, -11.571], [-4.161, 5.682, -11.545], [-8.164, 5.835, -11.358], [-0.167, 5.838, -11.357], [4.183, 5.817, -11.35], [2.088, 2.996, -9.441], [-2.067, 8.899, -9.44], [2.13, 8.845, -9.424], [-2.111, 2.941, -9.424], [-4.164, 4.411, -9.361], [-0.03, 4.409, -9.324], [0.052, 10.314, -9.323], [4.186, 4.442, -9.288], [-2.088, 7.404, -7.358], [2.099, 1.502, -7.359], [2.083, 7.38, -7.336], [6.278, 7.38, -7.336], [-4.17, 5.916, -7.285], [-0.013, 5.931, -7.254], [0.022, 0.028, -7.254], [4.179, 5.948, -7.229], [-2.087, 8.855, -5.218], [2.087, 2.952, -5.218], [2.087, 8.855, -5.218], [-2.087, 2.952, -5.218], [-4.174, 4.428, -5.218], [0.0, 10.331, -5.218], [0.0, 4.428, -5.218], [4.174, 4.428, -5.218], [0.0, 0.0, -3.131], [4.174, 5.904, -3.131], [-4.174, 5.904, -3.131], [0.0, 5.904, -3.131], [-2.087, 7.38, -3.131], [-6.262, 7.38, -3.131], [2.087, 7.38, -3.131], [6.262, 7.38, -3.131], [2.087, 2.952, -1.044], [-2.087, 2.952, -1.044], [-2.087, 8.855, -1.044], [2.087, 8.855, -1.044], [0.0, 10.331, -1.044], [4.174, 4.428, -1.044], [-4.174, 4.428, -1.044], [0.0, 4.428, -1.044], [4.174, 5.904, 1.044], [0.0, 5.904, 1.044], [-8.349, 5.904, 1.044], [-4.174, 5.904, 1.044], [-6.262, 7.38, 1.044], [6.262, 7.38, 1.044], [-2.087, 7.38, 1.044], [2.087, 7.38, 1.044], [-2.087, 2.952, 3.131], [2.087, 8.855, 3.131], [2.087, 2.952, 3.131], [-2.087, 8.855, 3.131], [4.174, 4.428, 3.131], [0.0, 4.428, 3.131], [0.0, 10.331, 3.131], [-4.174, 4.428, 3.131], [0.0, 5.904, 5.218], [-4.174, 5.904, 5.218], [4.174, 5.904, 5.218], [0.0, 0.0, 5.218], [6.262, 7.38, 5.218], [2.087, 7.38, 5.218], [-6.262, 7.38, 5.218], [-2.087, 7.38, 5.218], [-0.009, 4.396, 7.277], [-4.175, 4.408, 7.282], [-2.094, 8.869, 7.297], [2.066, 8.865, 7.298], [-2.099, 2.928, 7.305], [4.149, 4.42, 7.305], [2.073, 2.927, 7.315], [-0.013, 10.345, 7.344], [0.012, 5.935, 9.276], [-4.17, 5.937, 9.3], [4.109, 5.923, 9.355], [-2.071, 7.385, 9.404], [6.232, 7.347, 9.413], [-6.288, 7.332, 9.419], [2.047, 7.441, 9.443], [-0.037, 11.761, 9.473], [0.054, 4.368, 11.301], [-4.223, 4.356, 11.307], [4.15, 4.278, 11.344], [-2.084, 2.996, 11.427], [-2.037, 8.855, 11.503], [1.919, 8.965, 11.531], [2.052, 2.817, 11.565], [-0.112, 10.5, 11.722], [4.369, 5.757, 13.322], [0.185, 5.763, 13.334], [-4.266, 5.727, 13.351], [8.12, 5.949, 13.459], [2.32, 7.381, 13.529], [-2.023, 7.228, 13.555], [-1.874, 1.621, 13.591], [-6.634, 7.075, 13.609], [-1.854, 8.406, 15.385], [1.756, 2.485, 15.384], [-3.034, 2.428, 15.404], [2.92, 8.354, 15.409], [-0.696, 2.488, 15.417], [-0.568, 10.346, 15.436], [6.561, 6.288, 15.464], [1.679, 6.378, 15.482], [-5.433, 6.425, 15.49], [-3.041, 6.417, 15.488], [0.6, 0.452, 15.494], [5.241, 4.426, 15.504], [2.943, 4.421, 15.512], [0.486, 4.421, 15.516], [-4.227, 4.394, 15.528], [1.727, 10.302, 15.532], [-0.732, 6.403, 15.558], [-1.872, 4.427, 15.541], [0.508, 8.42, 15.542], [-4.248, 8.434, 15.592], [4.083, 6.327, 15.675], [0.532, 1.822, 17.241], [-1.815, 9.722, 17.246], [4.112, 7.722, 17.263], [-1.843, 1.811, 17.275], [-6.599, 5.756, 17.277], [1.695, 3.792, 17.28], [1.708, 7.738, 17.28], [-0.683, 3.793, 17.283], [-0.678, 7.74, 17.283], [-3.044, 3.776, 17.285], [-3.04, 7.752, 17.285], [-1.877, 5.756, 17.29], [2.928, 9.686, 17.288], [-5.444, 7.744, 17.286], [2.865, 5.75, 17.303], [5.346, 5.754, 17.306], [7.72, 5.758, 17.307], [-4.238, 5.749, 17.314], [0.504, 5.753, 17.32], [0.538, 9.72, 17.311], [4.105, 3.837, 17.323], [-3.05, 6.39, 19.068], [-4.241, 8.357, 19.071], [1.718, 2.448, 19.064], [0.517, 4.41, 19.096], [-0.675, 6.386, 19.072], [-1.855, 8.362, 19.063], [5.313, 4.413, 19.078], [2.898, 4.41, 19.08], [1.708, 6.382, 19.069], [0.524, 8.354, 19.068], [-0.649, 10.321, 19.091], [4.108, 6.367, 19.069], [2.918, 8.34, 19.062], [1.738, 10.314, 19.07], [0.548, 0.48, 19.064], [6.509, 6.378, 19.066], [-3.045, 2.434, 19.058], [-4.235, 4.406, 19.098], [-5.426, 6.386, 19.066], [-0.655, 2.441, 19.053], [-1.863, 4.408, 19.072], [-3.047, 7.728, 20.852], [4.108, 3.796, 20.859], [1.72, 3.791, 20.858], [0.522, 5.758, 20.858], [-0.667, 7.727, 20.85], [-1.853, 9.694, 20.851], [5.303, 5.76, 20.849], [2.91, 5.761, 20.849], [1.72, 7.727, 20.852], [0.536, 9.693, 20.859], [7.695, 5.762, 20.851], [4.108, 7.726, 20.847], [2.917, 9.688, 20.857], [-6.62, 5.759, 20.845], [0.533, 1.827, 20.845], [-1.854, 1.822, 20.852], [-3.048, 3.782, 20.859], [-4.239, 5.758, 20.856], [-5.432, 7.731, 20.851], [-0.669, 3.786, 20.859], [-1.861, 5.755, 20.85], [-3.046, 6.375, 22.63], [-4.232, 8.346, 22.63], [1.727, 2.443, 22.637], [0.526, 4.407, 22.639], [-0.668, 6.374, 22.631], [-1.854, 8.342, 22.638], [5.306, 4.414, 22.629], [2.918, 4.413, 22.631], [1.716, 6.377, 22.624], [0.523, 8.343, 22.63], [-0.662, 10.317, 22.63], [4.108, 6.38, 22.626], [2.914, 8.343, 22.638], [1.723, 10.316, 22.629], [0.535, 0.479, 22.626], [6.496, 6.38, 22.621], [-3.046, 2.436, 22.639], [-4.237, 4.406, 22.639], [-5.426, 6.379, 22.623], [-0.662, 2.437, 22.638], [-1.856, 4.403, 22.643], [-3.04, 7.705, 24.421], [4.12, 3.792, 24.407], [1.729, 3.8, 24.418], [0.526, 5.747, 24.411], [-0.672, 7.704, 24.42], [-1.854, 9.696, 24.418], [5.3, 5.76, 24.392], [2.923, 5.769, 24.391], [1.712, 7.729, 24.411], [0.519, 9.694, 24.407], [7.688, 5.761, 24.393], [4.107, 7.733, 24.422], [2.909, 9.702, 24.418], [-6.634, 5.768, 24.39], [0.532, 1.83, 24.422], [-1.856, 1.818, 24.455], [-3.05, 3.774, 24.433], [-4.239, 5.747, 24.411], [-5.423, 7.73, 24.41], [-0.663, 3.775, 24.432], [-1.858, 5.727, 24.405]]}, "structure_relaxed_in_r2scan": {"lattice_angstrom": [[8.349, 5.904, 0.0], [-8.349, 5.904, 0.0], [-6.045, 1.096, 41.464]], "species": ["Be", "Be", "Be", "Be", "Be", "Be", "Be", "Be", "Be", "Be", "Be", "Be", "Be", "Be", "Be", "Be", "Be", "Be", "Be", "Be", "Be", "Be", "Be", "Be", "Be", "Be", "Be", "Be", "Be", "Be", "Be", "Be", "Be", "Be", "Be", "Be", "Be", "Be", "Be", "Be", "Be", "P", "P", "P", "P", "In", "In", "In", "In", "In", "In", "In", "In", "P", "P", "P", "P", "P", "P", "P", "P", "In", "In", "In", "In", "In", "In", "In", "In", "P", "P", "P", "P", "In", "In", "In", "In", "P", "P", "P", "P", "In", "In", "In", "In", "P", "P", "P", "P", "In", "In", "In", "In", "P", "P", "P", "P", "In", "In", "In", "In", "P", "P", "P", "P", "In", "In", "In", "In", "P", "P", "P", "P", "P", "P", "In", "In", "In", "P", "In", "P", "In", "In", "In", "P", "P", "P", "P", "In", "P", "P", "P", "In", "In", "In", "In", "P", "In", "In", "In", "Be", "P", "P", "P", "P", "Be", "Be", "Be", "Be", "Be", "Be", "Be", "Be", "Be", "Be", "Be", "Be", "Be", "Be", "Be", "Be", "Be", "Be", "Be", "Be", "Be", "Be", "Be", "Be", "Be", "Be", "Be", "Be", "Be", "Be", "Be", "Be", "Be", "Be", "Be", "Be", "Be", "Be", "Be", "Be", "Be", "Be", "Be", "Be", "Be", "Be", "Be", "Be", "Be", "Be", "Be", "Be", "Be", "Be", "Be", "Be", "Be", "Be", "Be", "Be", "Be", "Be", "Be", "Be", "Be", "Be", "Be", "Be", "Be", "Be", "Be", "Be", "Be", "Be", "Be", "Be", "Be", "Be", "Be", "Be", "Be", "Be", "Be", "Be", "Be", "Be", "Be", "Be", "Be", "Be", "Be", "Be", "Be", "Be", "Be", "Be", "Be", "Be", "Be", "Be", "Be", "Be", "Be", "Be", "Be", "Be", "Be", "Be", "Be", "Be", "Be", "Be", "Be", "Be", "Be", "Be", "Be", "Be", "Be", "Be", "Be", "Be", "Be", "Be", "Be", "Be"], "cartesian_positions_angstrom": [[-4.162, 5.277, -15.319], [-0.572, 11.182, -15.337], [0.593, 5.282, -15.337], [-1.816, 1.359, -15.32], [1.836, 7.261, -15.322], [5.362, 5.261, -15.308], [-0.623, 3.33, -15.293], [0.646, 9.234, -15.295], [3.008, 5.26, -15.31], [3.005, 9.238, -15.293], [0.583, 1.378, -15.288], [-2.98, 3.334, -15.29], [-0.556, 7.283, -15.289], [-1.806, 5.331, -15.295], [-6.519, 5.33, -15.298], [4.185, 7.269, -15.28], [-1.786, 9.178, -15.264], [1.809, 3.275, -15.26], [-5.351, 7.228, -15.246], [-2.975, 7.228, -15.246], [4.186, 3.223, -15.214], [-0.653, 0.74, -13.623], [0.673, 6.646, -13.621], [-2.938, 4.659, -13.568], [-5.388, 4.656, -13.57], [-1.752, 10.545, -13.584], [1.774, 4.645, -13.584], [4.185, 8.693, -13.57], [0.582, 10.56, -13.554], [-0.559, 4.656, -13.552], [4.186, 4.64, -13.544], [-0.557, 8.668, -13.529], [0.584, 2.762, -13.519], [3.016, 6.628, -13.526], [5.352, 6.628, -13.525], [-1.609, 6.631, -13.507], [-6.714, 6.623, -13.509], [1.828, 8.643, -13.406], [-1.806, 2.739, -13.406], [-2.867, 8.649, -13.378], [2.894, 2.747, -13.381], [1.954, 7.381, -11.575], [-1.94, 1.475, -11.578], [-6.028, 7.503, -11.566], [-2.316, 7.491, -11.56], [-4.172, 5.685, -11.551], [-8.16, 5.829, -11.389], [-0.177, 5.836, -11.387], [4.177, 5.818, -11.386], [2.082, 3.001, -9.447], [-2.073, 8.901, -9.45], [2.118, 8.838, -9.439], [-2.11, 2.936, -9.442], [-4.172, 4.403, -9.357], [-0.039, 4.419, -9.332], [0.048, 10.322, -9.332], [4.18, 4.452, -9.305], [-2.092, 7.412, -7.343], [2.097, 1.508, -7.344], [2.077, 7.387, -7.32], [6.277, 7.389, -7.322], [-4.172, 5.914, -7.307], [-0.016, 5.93, -7.278], [0.02, 0.027, -7.278], [4.177, 5.95, -7.256], [-2.087, 8.855, -5.218], [2.087, 2.952, -5.218], [2.087, 8.855, -5.218], [-2.087, 2.952, -5.218], [-4.174, 4.428, -5.218], [0.0, 10.331, -5.218], [0.0, 4.428, -5.218], [4.174, 4.428, -5.218], [0.0, 0.0, -3.131], [4.174, 5.904, -3.131], [-4.174, 5.904, -3.131], [0.0, 5.904, -3.131], [-2.087, 7.38, -3.131], [-6.262, 7.38, -3.131], [2.087, 7.38, -3.131], [6.262, 7.38, -3.131], [2.087, 2.952, -1.044], [-2.087, 2.952, -1.044], [-2.087, 8.855, -1.044], [2.087, 8.855, -1.044], [0.0, 10.331, -1.044], [4.174, 4.428, -1.044], [-4.174, 4.428, -1.044], [0.0, 4.428, -1.044], [4.174, 5.904, 1.044], [0.0, 5.904, 1.044], [-8.349, 5.904, 1.044], [-4.174, 5.904, 1.044], [-6.262, 7.38, 1.044], [6.262, 7.38, 1.044], [-2.087, 7.38, 1.044], [2.087, 7.38, 1.044], [-2.087, 2.952, 3.131], [2.087, 8.855, 3.131], [2.087, 2.952, 3.131], [-2.087, 8.855, 3.131], [4.174, 4.428, 3.131], [0.0, 4.428, 3.131], [0.0, 10.331, 3.131], [-4.174, 4.428, 3.131], [0.0, 5.904, 5.218], [-4.174, 5.904, 5.218], [4.174, 5.904, 5.218], [0.0, 0.0, 5.218], [6.262, 7.38, 5.218], [2.087, 7.38, 5.218], [-6.262, 7.38, 5.218], [-2.087, 7.38, 5.218], [-0.004, 4.396, 7.268], [-4.17, 4.413, 7.278], [-2.088, 8.859, 7.321], [2.078, 8.856, 7.32], [-2.096, 2.924, 7.324], [4.156, 4.422, 7.3], [2.081, 2.924, 7.333], [-0.006, 10.34, 7.332], [0.03, 5.922, 9.299], [-4.163, 5.932, 9.326], [4.13, 5.885, 9.402], [-2.056, 7.374, 9.413], [6.244, 7.336, 9.409], [-6.282, 7.331, 9.414], [2.07, 7.425, 9.446], [-0.023, 11.745, 9.49], [0.073, 4.349, 11.298], [-4.211, 4.349, 11.315], [4.184, 4.242, 11.389], [-2.073, 2.989, 11.436], [-1.994, 8.822, 11.546], [1.94, 8.948, 11.554], [2.064, 2.787, 11.601], [-0.088, 10.49, 11.73], [4.468, 5.766, 13.344], [0.269, 5.713, 13.357], [-4.246, 5.676, 13.396], [8.139, 5.929, 13.466], [2.394, 7.335, 13.498], [-1.963, 7.164, 13.57], [-1.796, 1.609, 13.564], [-6.616, 7.035, 13.598], [-1.87, 8.418, 15.388], [1.754, 2.485, 15.38], [-3.043, 2.442, 15.414], [2.916, 8.36, 15.405], [-0.707, 2.49, 15.426], [-0.56, 10.343, 15.438], [6.534, 6.281, 15.478], [1.699, 6.369, 15.507], [-5.441, 6.423, 15.508], [-3.042, 6.423, 15.518], [0.614, 0.443, 15.498], [5.218, 4.423, 15.513], [2.905, 4.402, 15.54], [0.477, 4.415, 15.525], [-4.231, 4.39, 15.545], [1.733, 10.293, 15.549], [-0.76, 6.414, 15.539], [-1.889, 4.427, 15.56], [0.507, 8.435, 15.572], [-4.253, 8.436, 15.608], [4.051, 6.314, 15.694], [0.523, 1.826, 17.231], [-1.818, 9.746, 17.258], [4.108, 7.731, 17.257], [-1.852, 1.816, 17.269], [-6.603, 5.767, 17.273], [1.667, 3.806, 17.298], [1.712, 7.749, 17.275], [-0.69, 3.806, 17.288], [-0.689, 7.754, 17.275], [-3.051, 3.793, 17.297], [-3.037, 7.768, 17.279], [-1.882, 5.772, 17.29], [2.932, 9.705, 17.301], [-5.458, 7.758, 17.279], [2.843, 5.756, 17.308], [5.342, 5.772, 17.313], [7.714, 5.77, 17.306], [-4.237, 5.762, 17.326], [0.487, 5.767, 17.318], [0.523, 9.741, 17.318], [4.095, 3.864, 17.321], [-3.05, 6.397, 19.062], [-4.246, 8.366, 19.06], [1.708, 2.455, 19.053], [0.503, 4.424, 19.09], [-0.686, 6.396, 19.064], [-1.856, 8.373, 19.054], [5.301, 4.422, 19.071], [2.896, 4.417, 19.075], [1.7, 6.387, 19.058], [0.515, 8.366, 19.059], [-0.65, 10.334, 19.083], [4.096, 6.373, 19.059], [2.915, 8.349, 19.051], [1.723, 10.324, 19.069], [0.541, 0.485, 19.058], [6.504, 6.384, 19.058], [-3.05, 2.442, 19.048], [-4.24, 4.42, 19.094], [-5.44, 6.392, 19.054], [-0.662, 2.45, 19.043], [-1.864, 4.423, 19.068], [-3.05, 7.74, 20.843], [4.104, 3.808, 20.853], [1.712, 3.806, 20.852], [0.517, 5.765, 20.851], [-0.672, 7.738, 20.842], [-1.853, 9.711, 20.845], [5.297, 5.772, 20.837], [2.906, 5.77, 20.833], [1.713, 7.737, 20.844], [0.526, 9.706, 20.856], [7.69, 5.77, 20.838], [4.102, 7.734, 20.834], [2.917, 9.704, 20.851], [-6.624, 5.77, 20.829], [0.53, 1.836, 20.834], [-1.859, 1.83, 20.85], [-3.056, 3.798, 20.851], [-4.244, 5.766, 20.851], [-5.435, 7.742, 20.843], [-0.669, 3.8, 20.85], [-1.864, 5.767, 20.832], [-3.046, 6.379, 22.612], [-4.237, 8.352, 22.615], [1.723, 2.45, 22.626], [0.523, 4.411, 22.637], [-0.676, 6.378, 22.614], [-1.86, 8.349, 22.627], [5.302, 4.422, 22.621], [2.914, 4.421, 22.623], [1.719, 6.379, 22.605], [0.516, 8.351, 22.616], [-0.667, 10.326, 22.627], [4.102, 6.386, 22.613], [2.907, 8.351, 22.627], [1.717, 10.326, 22.622], [0.531, 0.486, 22.613], [6.493, 6.386, 22.605], [-3.054, 2.443, 22.624], [-4.245, 4.411, 22.64], [-5.439, 6.382, 22.604], [-0.662, 2.446, 22.622], [-1.861, 4.41, 22.63], [-3.033, 7.715, 24.401], [4.118, 3.803, 24.4], [1.727, 3.811, 24.411], [0.527, 5.758, 24.398], [-0.687, 7.715, 24.4], [-1.857, 9.712, 24.4], [5.307, 5.772, 24.376], [2.92, 5.775, 24.378], [1.709, 7.734, 24.396], [0.514, 9.705, 24.402], [7.678, 5.773, 24.377], [4.1, 7.746, 24.401], [2.903, 9.714, 24.415], [-6.636, 5.776, 24.378], [0.534, 1.844, 24.403], [-1.857, 1.832, 24.443], [-3.059, 3.789, 24.421], [-4.249, 5.759, 24.399], [-5.428, 7.735, 24.394], [-0.659, 3.79, 24.421], [-1.861, 5.732, 24.385]]}}], "notes_on_the_results": {"notes": ["at electron barriers under 0.09 eV the Fermi level is inside r²SCAN's own conduction band, whose electrons may hold the barrier up", "the search could add or remove atoms at the chemical potentials given, as if from a reservoir, and the interface energy includes what that gained; had the two crystals been their only source, with pure elements left over, the same cells would give 1.65 J/m², or less if those elements reacted in turn"]}, "run_times": ["structure search with the learned potential PET-MAD, 5 runs (130 to 271 atoms): 813 to 1,992 s each on 16 vCPUs (AMD EPYC).", "r²SCAN relaxation in our DFT code, 4 runs (130 to 271 atoms): 121 to 580 s each on 16 vCPUs (Intel Xeon).", "r²SCAN single point in our DFT code (130 atoms): 895 s on 16 vCPUs (Intel Xeon).", "r²SCAN single point in our DFT code, 2 runs (136 to 225 atoms): 105 to 239 s each on 16 vCPUs (Intel Xeon).", "r²SCAN single point in our DFT code (271 atoms): 201 s on 60 vCPUs (Intel Xeon)."]}